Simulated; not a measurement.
{"formula": "DyTaO4", "space_group": "C2/c", "property": "dielectric response", "method": {"name": "r²SCAN perturbation theory, at 0 K", "program": "our DFT code", "known_error": "In our tests against measurements, in r²SCAN, electronic permittivities under 5, in transition metals' compounds, were typically 10% off (4 crystals), and static ones under 20 were 4% off (85, mostly measured at room temperature); in oxides with 4f in the core, three electronic ones were within 7% and four static ones under 30 were 1 to 22% off."}, "notes": ["The indices and the reflectance, at normal incidence, hold well below the gap and above the vibrations, and the polarisability is by Clausius and Mossotti's relation. A single permittivity is a mean over directions, and the single index and the reflectance follow from the mean electronic permittivity. The principal indices are listed lowest first, and the birefringence is their spread.", "Tensors have x along a and y in the plane of a and b, and a Born tensor is that of the atom at its site's listed position, with a row for each direction of the field. An element's sites are numbered in the structure's order.", "The listed frequencies are harmonic, at Γ and transverse, with each degenerate set given once. Stability away from Γ wasn't calculated.", "The values leave out spin–orbit coupling.", "The remaining notes are on the crystal's structure and ground state.", "Dy is calculated as trivalent, with its 4f electrons held in the core, so their moment and levels are left out. Its PAW file is pslibrary's, regenerated with an added f projector that was set by agreement with VASP.", "The gap in r²SCAN is usually too narrow, but the 4f levels that are left out, above all Pr's and Tb's, can really lie inside a wide gap, and make the real one narrower still.", "The ground state's values with spin–orbit coupling are our DFT code's without it, plus the changes that VASP finds in r²SCAN, since our DFT code can't add it with our PAW files that hold 4f electrons in the core."], "structure": {"cell": {"a": 6.985, "b": 10.946, "c": 5.058, "beta": 130.72}, "sites": [["Dy", "4e", 0, 0.1312, 0.25], ["Ta", "4e", 0, 0.6022, 0.25], ["O", "8f", 0.1576, 0.2899, 0.6603], ["O", "8f", 0.2432, 0.4686, 0.2117]], "relaxed_in": "r²SCAN", "starting_structure": "a calculated one from the Materials Project"}, "values": {"static_permittivity": 18.6, "electronic_permittivity": 4.31, "ionic_permittivity": 14.3, "refractive_index": 2.08, "principal_refractive_indices": [2.034, 2.043, 2.152], "birefringence": 0.117, "reflectance_below_the_gap": 0.123, "electronic_polarisability_Å3_per_formula_unit": 9.18, "static_permittivity_tensor": [[24.9, 0, -6.8], [0, 13.0, 0], [-6.8, 0, 18.0]], "electronic_permittivity_tensor": [[4.46, 0, -0.23], [0, 4.17, 0], [-0.23, 0, 4.31]], "born_charges_e": [{"site": "Dy", "mean": 4.2, "tensor": [[4.45, 0, 0.03], [0, 3.88, 0], [0.39, 0, 4.26]]}, {"site": "Ta", "mean": 5.51, "tensor": [[5.78, 0, -0.83], [0, 5.37, 0], [-1.24, 0, 5.39]]}, {"site": "O1", "mean": -2.43, "tensor": [[-3.21, 0.93, 0.33], [0.92, -2.53, -0.55], [0.38, -0.47, -1.54]]}, {"site": "O2", "mean": -2.43, "tensor": [[-1.91, 0.21, 0.06], [0.14, -2.1, -0.49], [0.04, -0.58, -3.29]]}], "infrared_active_frequencies_cm-1": [136, 160, 168, 174, 191, 258, 291, 345, 396, 440, 549, 550, 643, 662, 803], "permittivity_that_each_adds": [0.17, 1.73, 4.46, 2.03, 0.54, 1.63, 0.23, 0.7, 0.36, 0.53, 0.04, 0.97, 0.31, 0.58, 0.04], "other_optical_frequencies_cm-1": [108, 109, 128, 170, 180, 192, 239, 328, 331, 346, 375, 425, 450, 485, 666, 671, 707, 822], "highest_polar_longitudinal_frequency_cm-1": 834}, "measured": ["Measured on DyTaO4 (M'-type fergusonite, P2/a, P2/c): electronic permittivity 4.66 (ceramic, 300 K, infrared reflectivity fit).", "Measured on DyTaO4 (M'-type fergusonite, P2/a, P2/c): static permittivity 19.9 (ceramic, 300 K, infrared reflectivity fit)."], "ground_state": {"method": "r²SCAN", "program": "our DFT code", "energy_above_hull_meV_per_atom": 0, "magnetic_order_without_4f_moments": "none"}, "notes_on_the_results": {"notes": ["Of the 14.3 that the ions add to the mean permittivity, 4.46 comes from the vibration at 168 cm⁻¹ (kinetic energy 50% O, 33% Dy and 17% Ta), 2.03 from that at 174 cm⁻¹ (52% O and 38% Dy) and 1.73 from that at 160 cm⁻¹ (41% O, 39% Ta and 20% Dy). The lowest vibration that adds 0.1 or more is at 136 cm⁻¹ (54% Dy and 42% Ta), and adds 0.17. The polar vibrations' mean frequency, weighted by what each adds and taken over inverse squares, is 199 cm⁻¹.", "The lowest optical vibration's kinetic energy is 55% Ta and 35% Dy, and the highest one's 98% O.", "The structure's symmetry forbids piezoelectricity."]}, "run_times": {"this_property": ["Our DFT code, r²SCAN DFPT Γ-point phonons, permittivity and Born charges with their ground state (12 atoms, 75 k-points, 144-point k-mesh for the field's response in a reduced basis, 672-point k-mesh for the sum of the electric susceptibility): 3.4 min on 16 vCPUs (AMD EPYC)."]}}